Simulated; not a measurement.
{"formula": "Li2(BF4)F", "space_group": "I4_1/amd", "property": "relaxed structure and formation energy", "method": {"name": "r²SCAN", "program": "dft", "known_error": "On oxides and halides in our tests, it missed measured formation enthalpies by 0.07 eV per atom and volumes by 1% on average. Its competing phases and elements may have used any of our builds. Put on one zero, their energies agreed within 0.13 meV per atom in nine of ten, but about one magnetic run in fifty ended in another state."}, "notes": ["A learned potential took the relaxation's first steps, and DFT finished it. No distortion of lower symmetry was looked for, except any that an order of spins or orbitals brings, so the crystal may be unstable against one.", "The hull is built from a list of measured and predicted phases of these elements, in the same method. Most of those were relaxed by a learned potential and then loosely by DFT, which in a few left the potential's cell as it was.", "A label such as F1 counts that element's sites, in the structure's order.", "The formation energy is relative to bcc Li, α-rhombohedral B and F₂ molecules.", "Our list of phases has no other structure of this formula, so none was compared.", "The gap of a halide in r²SCAN is typically 25 to 35% too narrow, by our tests."], "values": {"formation_energy_eV_per_atom": -3.147, "energy_above_hull_meV_per_atom": 29, "cohesive_energy_eV_per_atom": 4.86, "band_gap_eV": 8.64, "gap_is_direct": false, "least_direct_gap_eV": 8.72, "density_g_per_cm3": 2.51, "volume_Å3_per_atom": 9.89, "magnetic_order": "none", "dimensions_of_bonding": 3, "is_polar": false, "nearest_neighbours_Å": {"B–F": 1.4, "Li–F": 1.97}, "neighbours": {"Li": "6 F (2 at 1.97 and 4 at 2.05 Å) [LiF₆ octahedron, angles 81 to 99°]", "B": "4 F at 1.40 Å", "F1": "4 Li at 1.97 Å", "F2": "1 B at 1.40 Å and 2 Li at 2.05 Å"}, "shortest_distances_of_other_pairs_Å": {"Li–Li": 2.59}, "lowest_mixture_of_other_formulas": [{"formula": "LiBF4", "space_group": "Cmcm", "share_of_atoms": 0.75, "formation_energy_eV_per_atom": -3.177, "structure_is_from": "our own calculations"}, {"formula": "LiF", "space_group": "Fm-3m", "share_of_atoms": 0.25, "formation_energy_eV_per_atom": -3.171, "structure_is_from": "the Materials Project"}], "energy_above_that_mixture_meV_per_atom": 29}, "structure": {"origin_choice": 2, "cell": {"a": 5.171, "c": 11.841}, "sites": [["Li", "8c", 0, 0, 0], ["B", "4b", 0, 0.25, 0.375], ["F", "4a", 0, 0.75, 0.125], ["F", "16h", 0, 0.0275, 0.3079]], "relaxed_in": "r²SCAN", "before_relaxation": {"source": "a calculated one from the Materials Project", "space_group": "I4_1/amd", "origin_choice": 2, "cell": {"a": 5.254, "c": 12.106}, "sites": [["Li", "8c", 0, 0, 0], ["B", "4b", 0, 0.25, 0.375], ["F", "4a", 0, 0.75, 0.125], ["F", "16h", 0, 0.0283, 0.3084]]}}, "notes_on_the_results": {"notes": ["Through its 6 F, Li shares faces with 2 Li, and corners with 4 Li (Li–F–Li 125°) and 4 B. Through its 4 F, B shares corners with 8 Li.", "The LiBF₄ in the mixture lies 5 meV per atom below a measured form, which is in space group P3_121 (COD 1505727).", "The relaxed crystal is itself among the listed phases, one from the Materials Project, and the Materials Project or the COD lists a sample in its space group.", "No moments survive from a start with parallel spins.", "The band gap is indirect, from the zone-boundary point k = (0, 0, 1) to Γ. The least direct gap lies at Γ. Here k is in the reciprocal axes of the conventional cell."]}, "run_times": {"relaxation_and_ground_state": ["r²SCAN single point, 2 runs (16 atoms): 6 s (245 k-points) and 8 s (75 k-points, spin-polarised) on 4 vCPUs (AMD EPYC).", "r²SCAN relaxation (16 atoms, 75 k-points, 7 steps): 14 s on 4 vCPUs (AMD EPYC).", "r²SCAN single point with band energies, 2 runs (16 atoms, 75 k-points): 7 s (bands at 6 k-points) and 9 s (bands at 62 k-points) on 4 vCPUs (AMD EPYC).", "Together these used 2.9 vCPU-minutes."]}}